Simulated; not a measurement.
{"formula": "Rb3NaCo2Cl8", "space_group": "P-3m1", "property": "magnetic ground state among collinear orders", "method": {"name": "r²SCAN+U+rVV10 (U = 2.3 eV on Co)", "program": "dft", "known_error": "On oxides and halides with a U in our tests, it told rightly whether a magnet has a net moment or is an antiferromagnet in 158 of 184, missed measured ordered moments by 0.3 μB on average, and gave an order to 10 of 11 that really have none. Its competing phases and elements may have used any of our builds. Put on one zero, their energies agreed within 0.13 meV per atom in nine of ten, but about one magnetic run in fifty ended in another state."}, "notes": ["The moments are spins alone, and a site's is that within a sphere whose radius is about 0.4 of its atom's shortest bond.", "A label such as Cl1 counts that element's sites, in the structure's order.", "In our tests on five chlorides and bromides, the gap in r²SCAN with a U was up to 1.5 eV too narrow."], "caution": "Some of these results are doubtful; see the notes after them.", "structure": {"cell": {"a": 7.13, "c": 9.104}, "sites": [["Rb", "1a", 0, 0, 0], ["Rb", "2d", "1/3", "2/3", 0.3794], ["Na", "1b", 0, 0, 0.5], ["Co", "2d", "1/3", "2/3", 0.7951], ["Cl", "2d", "1/3", "2/3", 0.039], ["Cl", "6i", 0.1663, 0.8337, 0.6896]], "relaxed_in": "r²SCAN+U+rVV10 (U = 2.3 eV on Co)", "starting_structure": "a calculated one from the Alexandria database"}, "values": {"magnetic_order": "antiferromagnetic", "kind_of_order_is_decided_in_this_method": true, "net_moment_μB_per_formula_unit": 0.0, "site_moments_μB": {"Co": [2.56, -2.56], "Cl1": [0.05, -0.05], "Cl2": [0.04, -0.04]}, "list_of_orders": [{"order": "the ground state's order (spins opposed in 2/3 of the Co–Co pairs at 5.56 Å and 2/3 at 6.77 Å)", "energy_meV_per_magnetic_atom": -1.3}, {"order": "spins opposed in 1/3 of the Co–Co pairs at 5.56 Å and 2/3 at 6.77 Å", "energy_meV_per_magnetic_atom": -1.3}, {"order": "spins opposed in 2/3 of the Co–Co pairs at 5.56 Å and 1/3 at 6.77 Å", "energy_meV_per_magnetic_atom": -1.2}, {"order": "spins opposed in 1/3 of the Co–Co pairs at 5.56 Å and 1/3 at 6.77 Å", "energy_meV_per_magnetic_atom": -1.1}, {"order": "spins opposed in all of the Co–Co pairs at 5.56 Å and all at 6.77 Å", "energy_meV_per_magnetic_atom": -0.6}, {"order": "parallel spins", "energy_meV_per_magnetic_atom": 0}]}, "ground_state": {"method": "r²SCAN+U+rVV10", "program": "dft", "energy_above_hull_meV_per_atom": 29}, "notes_on_the_results": {"notes": ["By their coarse meshes of k-points, the list's energies can be several meV off.", "Spins are opposed in 2/3 of the Co–Co pairs at 5.56 Å and in 2/3 at 6.77 Å. The spins form alternating (102) layers, 3.7 Å apart.", "This is the lowest state found from nine collinear starts. The list's distances and energies, per Co, are from rougher runs with fewer k-points, on the structure relaxed from parallel spins. With the full k-points, and relaxed only where that promised a gain, this state lies 1.3 meV per Co below parallel spins. Relaxing this order promised next to no gain, so its structure is the one to which the parallel start relaxed. The list leaves out further states, from −0.5 up.", "The electrons with a U may settle in several states, and this is the lowest that a search found in this cell."]}}